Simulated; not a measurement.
{"formula": "MnNb4C2S4", "space_group": "P2/m", "property": "orbital make-up of the electronic states", "method": {"name": "r²SCAN, with Löwdin's projections of the states", "program": "our DFT code", "known_error": "In our tests on 61 crystals, our DFT code and VASP agreed within 0.05 eV on a centre and 1 point on a share nine times in ten, but another choice of orbitals often changes a share by 10 to 60% of itself, and typically moves a centre by 0.1 eV, or by 0.3 for an early metal's d and 0.7 for a metal's p."}, "notes": ["Our DFT code projects the states on free atoms' orbitals, made orthogonal by Löwdin's method, and our own script averages over energy, so counts and shares are approximate.", "A shell's centre is the mean energy of the middle 80% of its filled states, over all its element's atoms, and its marks are the means around their 10% and 90% points. Its count includes its share of the bonds, so a formally empty shell has one too.", "Energies are from the Fermi level, and states are counted down to −12 eV, or −17 for Nb 4d, C 2p and S 3p. A shell may have gaps between its marks, so its centre is a mean and needn't be a level. Weight in a distant band can pull a mark far out, and the centre too.", "Densities of states are of both spins, and are converged to about 5%, except beside narrow peaks and in dips. Those at the Fermi level are averaged over about 0.1 eV, so beside a steep edge they take in its tail.", "The rest of the states lies in shells that aren't named, such as most elements' outer s, or in no orbital, as between the atoms. Most metals' empty p shells aren't projected on, so their neighbours' counts and shares take in part of that weight.", "The remaining notes are on the crystal's structure and ground state.", "r²SCAN can give a metal moments that are too large, or that the real one lacks, and can choose the wrong order."], "values": {"filled_shells": {"Mn 3d": {"electrons_per_atom": 5.3, "centre_eV": -3.81, "lower_mark_eV": -5.7, "upper_mark_eV": -1.7}, "Nb 4d": {"electrons_per_atom": 4.0, "centre_eV": null, "lower_mark_eV": null, "upper_mark_eV": -0.9}, "C 2p": {"electrons_per_atom": 3.2, "centre_eV": -4.68, "lower_mark_eV": -6.3, "upper_mark_eV": -2.7}, "S 3p": {"electrons_per_atom": 4.6, "centre_eV": -4.38, "lower_mark_eV": -6.5, "upper_mark_eV": -1.9}}, "states_at_the_fermi_level_per_eV_per_atom": 0.29, "mean_states_per_eV_per_atom_in_ranges_from_the_fermi_level": {"−1.5 to 0 eV": 0.27, "−0.3 to 0 eV": 0.24, "0 to 0.3 eV": 0.3, "0 to 1.5 eV": 0.46}, "shares_at_the_fermi_level_percent": {"Nb 4d": 69, "S 3p": 17, "Mn 3d": 5, "C 2p": 4, "the rest": 4}, "states_at_the_fermi_level_per_eV_per_atom_of_its_element": {"Mn 3d": 0.17, "Nb 4d": 0.55, "C 2p": 0.068, "S 3p": 0.14}}, "structure": {"cell": {"a": 5.783, "b": 3.345, "c": 8.969, "beta": 101.88}, "sites": [["Mn", "1a", 0, 0, 0], ["Nb", "2m", 0.1191, 0, 0.3721], ["Nb", "2n", 0.3674, 0.5, 0.6283], ["C", "1f", 0, 0.5, 0.5], ["C", "1g", 0.5, 0, 0.5], ["S", "2m", 0.272, 0, 0.8182], ["S", "2n", 0.2333, 0.5, 0.1808]], "relaxed_in": "r²SCAN", "starting_structure": "a calculated one from the Materials Project"}, "ground_state": {"method": "r²SCAN", "program": "our DFT code", "energy_above_hull_meV_per_atom": 11, "magnetic_order": "antiferromagnetic"}, "notes_on_the_results": {"notes": ["Part of Nb 4d lies far down, among the s bands, which pull its lower mark down to −9.7 eV, and can pull its centre too, which comes out at −4.11 eV, so neither is given as a value.", "Within 1.5 eV of the Fermi level the density of states, per eV and atom and averaged over about 0.1 eV, is highest (0.93) at the upper end of that range. Within 1.5 eV of the Fermi level it is lowest (0.21) at −0.85 eV."]}, "run_times": {"this_property": ["Our DFT code, r²SCAN single point with density of states (22 atoms, 168 k-points, 960-point k-mesh for the density of states, spin-polarised): 2.1 min on 16 vCPUs (AMD EPYC)."]}}